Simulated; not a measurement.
{"series": "Oxygen vacancies in whole cells of amorphous In–Ga–Zn oxides with In:Ga = 1:3", "what_changes": "Zn's share of the cations, and the rate of cooling where the members' names differ in it", "about": "These values are gathered from the members' own records, and the series may have further members that aren't given here. A pair of members is compared in the methods that have both. The methods disagree on it if two put it in opposite orders, each by more than any stated margin, and it's otherwise too close to tell if one is within that margin. Signs are counted likewise. A percentage is null where the mean size is within the margin. Agreement between methods doesn't show that they're right.", "quantities": [{"quantity": "the mean over cells of the level (+2/0) between a cell's lowest forms, from the conduction edge, in eV", "methods_and_checks": ["Plane-wave PAW DFT, in periodic amorphous cells of about 72 metal atoms that a learned potential quenched and r²SCAN relaxed. r²SCAN found the structures, and the hybrids are single points there. DD-PBE0 has 1/ε∞ of exact exchange, and HISS is a double range-separated hybrid. \"HSE06, relaxed\" is no single point, but has each structure converged again in HSE06. The hybrids ran only at each cell's weightiest sites and saddles, of which there are mostly 10 to 25. The ionised vacancy's lowest site is the lowest of a search with a short anneal, net of any lasting gain that was found in the glass, and without changes that span the cell, which can lie lower. A neutral form counts only if it keeps its electrons, though one that gives them to the conduction band may lie lower. The methods share their cells, so they can agree on a difference that is only the cells' scatter, and the margin is only about one standard error of a difference. A formation energy has the Fermi level at the same method's conduction edge, with the atoms at rest, counts O from ½O₂ and H from ½H₂, and has Kumagai and Oba's correction for a charge's images, as the mean over the cell's converged structures at that charge. The level is the Fermi level at which the lowest forms that were found at the two charges tie, wherever they lie in the cell. It's counted from that edge, so one in the gap is negative. We found no measured thermodynamic level or formation energy of this defect in an amorphous film, so those and their trends with composition are unchecked. In crystalline ZnO, each method makes the vacancy deep, with no stable +1 charge, as is observed. Its filled level's depth there was 32% (1.0 eV) less than its absorption peak's energy in HSE06, which misses our bar of 0.8 eV, and 9 to 11% less in DD-PBE0 and HISS. With no bar set, 53 neutral vacancies' filled levels in amorphous InGaZnO₄ were compared with the mean optical depths of states in two sorts of transistor, which were put down to vacancies only by comparison with DFT. On average HSE06's were 17 and 31% too shallow, DD-PBE0's 36 and 13% too deep, and HISS's within 15%. HSE06's gap of amorphous InGaZnO₄ is 21% under measured ones, and DD-PBE0's and HISS's are 8 to 9% over."], "members": [{"member": "In:Ga:Zn = 1:3:2, cooled at 10 K/ps", "note": "8 cells have it, and the standard error is about 0.07.", "r²SCAN": 0.11, "HSE06": -0.12, "DD-PBE0": -0.57, "HISS": -0.37, "HSE06, relaxed": -0.15}, {"member": "In:Ga:Zn = 1:3:6, cooled at 10 K/ps", "note": "8 cells have it, and the standard error is about 0.04.", "r²SCAN": 0.2, "HSE06": -0.05, "DD-PBE0": -0.49, "HISS": -0.31, "HSE06, relaxed": -0.08}], "agreement": {"margin": 0.1, "all methods": {"on_each_member's_sign": {"agree": 0, "disagree": 2}, "on_each_pair's_order": {"agree": 0, "disagree": 0, "too_close_to_tell": 1}}, "HSE06 against r²SCAN": {"on_each_member's_sign": {"agree": 0, "disagree": 1, "too_close_to_tell": 1}, "on_each_pair's_order": {"agree": 0, "disagree": 0, "too_close_to_tell": 1}, "mean_difference": -0.24, "mean_absolute_difference_as_percent_of_the_mean_size": 154.8, "mean_absolute_difference_in_changes_between_members_as_percent_of_their_mean_size": null}, "DD-PBE0 against r²SCAN": {"on_each_member's_sign": {"agree": 0, "disagree": 2}, "on_each_pair's_order": {"agree": 0, "disagree": 0, "too_close_to_tell": 1}, "mean_difference": -0.685, "mean_absolute_difference_as_percent_of_the_mean_size": 441.9, "mean_absolute_difference_in_changes_between_members_as_percent_of_their_mean_size": null}, "HISS against r²SCAN": {"on_each_member's_sign": {"agree": 0, "disagree": 2}, "on_each_pair's_order": {"agree": 0, "disagree": 0, "too_close_to_tell": 1}, "mean_difference": -0.495, "mean_absolute_difference_as_percent_of_the_mean_size": 319.4, "mean_absolute_difference_in_changes_between_members_as_percent_of_their_mean_size": null}, "HSE06, relaxed against r²SCAN": {"on_each_member's_sign": {"agree": 0, "disagree": 1, "too_close_to_tell": 1}, "on_each_pair's_order": {"agree": 0, "disagree": 0, "too_close_to_tell": 1}, "mean_difference": -0.27, "mean_absolute_difference_as_percent_of_the_mean_size": 174.2, "mean_absolute_difference_in_changes_between_members_as_percent_of_their_mean_size": null}}}, {"quantity": "the mean over cells of a cell's lowest formation energy at charge +2, with the Fermi level at the conduction edge, in eV", "methods_and_checks": ["Plane-wave PAW DFT, in periodic amorphous cells of about 72 metal atoms that a learned potential quenched and r²SCAN relaxed. r²SCAN found the structures, and the hybrids are single points there. DD-PBE0 has 1/ε∞ of exact exchange, and HISS is a double range-separated hybrid. \"HSE06, relaxed\" is no single point, but has each structure converged again in HSE06. The hybrids ran only at each cell's weightiest sites and saddles, of which there are mostly 10 to 25. The ionised vacancy's lowest site is the lowest of a search with a short anneal, net of any lasting gain that was found in the glass, and without changes that span the cell, which can lie lower. A neutral form counts only if it keeps its electrons, though one that gives them to the conduction band may lie lower. The methods share their cells, so they can agree on a difference that is only the cells' scatter, and the margin is only about one standard error of a difference. A formation energy has the Fermi level at the same method's conduction edge, with the atoms at rest, counts O from ½O₂ and H from ½H₂, and has Kumagai and Oba's correction for a charge's images, as the mean over the cell's converged structures at that charge. The level is the Fermi level at which the lowest forms that were found at the two charges tie, wherever they lie in the cell. It's counted from that edge, so one in the gap is negative. We found no measured thermodynamic level or formation energy of this defect in an amorphous film, so those and their trends with composition are unchecked. In crystalline ZnO, each method makes the vacancy deep, with no stable +1 charge, as is observed. Its filled level's depth there was 32% (1.0 eV) less than its absorption peak's energy in HSE06, which misses our bar of 0.8 eV, and 9 to 11% less in DD-PBE0 and HISS. With no bar set, 53 neutral vacancies' filled levels in amorphous InGaZnO₄ were compared with the mean optical depths of states in two sorts of transistor, which were put down to vacancies only by comparison with DFT. On average HSE06's were 17 and 31% too shallow, DD-PBE0's 36 and 13% too deep, and HISS's within 15%. HSE06's gap of amorphous InGaZnO₄ is 21% under measured ones, and DD-PBE0's and HISS's are 8 to 9% over."], "members": [{"member": "In:Ga:Zn = 1:3:2, cooled at 10 K/ps", "note": "8 cells have it, and the standard error is about 0.09.", "r²SCAN": 2.54, "HSE06": 2.79, "DD-PBE0": 3.77, "HISS": 3.71, "HSE06, relaxed": 2.84}, {"member": "In:Ga:Zn = 1:3:6, cooled at 10 K/ps", "note": "8 cells have it, and the standard error is about 0.09.", "r²SCAN": 2.37, "HSE06": 2.64, "DD-PBE0": 3.57, "HISS": 3.49, "HSE06, relaxed": 2.69}], "agreement": {"margin": 0.13, "all methods": {"on_each_member's_sign": {"agree": 2, "disagree": 0}, "on_each_pair's_order": {"agree": 1, "disagree": 0}}, "HSE06 against r²SCAN": {"on_each_member's_sign": {"agree": 2, "disagree": 0}, "on_each_pair's_order": {"agree": 1, "disagree": 0}, "mean_difference": 0.26, "mean_absolute_difference_as_percent_of_the_mean_size": 10.6, "mean_absolute_difference_in_changes_between_members_as_percent_of_their_mean_size": 11.8}, "DD-PBE0 against r²SCAN": {"on_each_member's_sign": {"agree": 2, "disagree": 0}, "on_each_pair's_order": {"agree": 1, "disagree": 0}, "mean_difference": 1.21, "mean_absolute_difference_as_percent_of_the_mean_size": 49.5, "mean_absolute_difference_in_changes_between_members_as_percent_of_their_mean_size": 17.6}, "HISS against r²SCAN": {"on_each_member's_sign": {"agree": 2, "disagree": 0}, "on_each_pair's_order": {"agree": 1, "disagree": 0}, "mean_difference": 1.15, "mean_absolute_difference_as_percent_of_the_mean_size": 46.6, "mean_absolute_difference_in_changes_between_members_as_percent_of_their_mean_size": 29.4}, "HSE06, relaxed against r²SCAN": {"on_each_member's_sign": {"agree": 2, "disagree": 0}, "on_each_pair's_order": {"agree": 1, "disagree": 0}, "mean_difference": 0.31, "mean_absolute_difference_as_percent_of_the_mean_size": 12.6, "mean_absolute_difference_in_changes_between_members_as_percent_of_their_mean_size": 11.8}}}, {"quantity": "the mean over cells of a cell's lowest formation energy at charge 0, with the Fermi level at the conduction edge, in eV", "methods_and_checks": ["Plane-wave PAW DFT, in periodic amorphous cells of about 72 metal atoms that a learned potential quenched and r²SCAN relaxed. r²SCAN found the structures, and the hybrids are single points there. DD-PBE0 has 1/ε∞ of exact exchange, and HISS is a double range-separated hybrid. \"HSE06, relaxed\" is no single point, but has each structure converged again in HSE06. The hybrids ran only at each cell's weightiest sites and saddles, of which there are mostly 10 to 25. The ionised vacancy's lowest site is the lowest of a search with a short anneal, net of any lasting gain that was found in the glass, and without changes that span the cell, which can lie lower. A neutral form counts only if it keeps its electrons, though one that gives them to the conduction band may lie lower. The methods share their cells, so they can agree on a difference that is only the cells' scatter, and the margin is only about one standard error of a difference. A formation energy has the Fermi level at the same method's conduction edge, with the atoms at rest, counts O from ½O₂ and H from ½H₂, and has Kumagai and Oba's correction for a charge's images, as the mean over the cell's converged structures at that charge. The level is the Fermi level at which the lowest forms that were found at the two charges tie, wherever they lie in the cell. It's counted from that edge, so one in the gap is negative. We found no measured thermodynamic level or formation energy of this defect in an amorphous film, so those and their trends with composition are unchecked. In crystalline ZnO, each method makes the vacancy deep, with no stable +1 charge, as is observed. Its filled level's depth there was 32% (1.0 eV) less than its absorption peak's energy in HSE06, which misses our bar of 0.8 eV, and 9 to 11% less in DD-PBE0 and HISS. With no bar set, 53 neutral vacancies' filled levels in amorphous InGaZnO₄ were compared with the mean optical depths of states in two sorts of transistor, which were put down to vacancies only by comparison with DFT. On average HSE06's were 17 and 31% too shallow, DD-PBE0's 36 and 13% too deep, and HISS's within 15%. HSE06's gap of amorphous InGaZnO₄ is 21% under measured ones, and DD-PBE0's and HISS's are 8 to 9% over."], "members": [{"member": "In:Ga:Zn = 1:3:2, cooled at 10 K/ps", "note": "8 cells have it, and the standard error is about 0.08.", "r²SCAN": 2.77, "HSE06": 2.55, "DD-PBE0": 2.64, "HISS": 2.98, "HSE06, relaxed": 2.54}, {"member": "In:Ga:Zn = 1:3:6, cooled at 10 K/ps", "note": "8 cells have it, and the standard error is about 0.05.", "r²SCAN": 2.77, "HSE06": 2.53, "DD-PBE0": 2.59, "HISS": 2.86, "HSE06, relaxed": 2.52}], "agreement": {"margin": 0.12, "all methods": {"on_each_member's_sign": {"agree": 2, "disagree": 0}, "on_each_pair's_order": {"agree": 0, "disagree": 0, "too_close_to_tell": 1}}, "HSE06 against r²SCAN": {"on_each_member's_sign": {"agree": 2, "disagree": 0}, "on_each_pair's_order": {"agree": 0, "disagree": 0, "too_close_to_tell": 1}, "mean_difference": -0.23, "mean_absolute_difference_as_percent_of_the_mean_size": 8.3, "mean_absolute_difference_in_changes_between_members_as_percent_of_their_mean_size": null}, "DD-PBE0 against r²SCAN": {"on_each_member's_sign": {"agree": 2, "disagree": 0}, "on_each_pair's_order": {"agree": 0, "disagree": 0, "too_close_to_tell": 1}, "mean_difference": -0.155, "mean_absolute_difference_as_percent_of_the_mean_size": 5.6, "mean_absolute_difference_in_changes_between_members_as_percent_of_their_mean_size": null}, "HISS against r²SCAN": {"on_each_member's_sign": {"agree": 2, "disagree": 0}, "on_each_pair's_order": {"agree": 0, "disagree": 0, "too_close_to_tell": 1}, "mean_difference": 0.15, "mean_absolute_difference_as_percent_of_the_mean_size": 5.4, "mean_absolute_difference_in_changes_between_members_as_percent_of_their_mean_size": null}, "HSE06, relaxed against r²SCAN": {"on_each_member's_sign": {"agree": 2, "disagree": 0}, "on_each_pair's_order": {"agree": 0, "disagree": 0, "too_close_to_tell": 1}, "mean_difference": -0.24, "mean_absolute_difference_as_percent_of_the_mean_size": 8.7, "mean_absolute_difference_in_changes_between_members_as_percent_of_their_mean_size": null}}}, {"quantity": "the mean over cells of the long-range barrier at charge +2, in eV", "methods_and_checks": ["Plane-wave PAW DFT, in periodic amorphous cells of about 72 metal atoms that a learned potential quenched and r²SCAN relaxed. r²SCAN found the structures, and the hybrids are single points there. DD-PBE0 has 1/ε∞ of exact exchange, and HISS is a double range-separated hybrid. \"HSE06, relaxed\" is no single point, but has each structure converged again in HSE06. The hybrids ran only at each cell's weightiest sites and saddles, of which there are mostly 10 to 25. The ionised vacancy's lowest site is the lowest of a search with a short anneal, net of any lasting gain that was found in the glass, and without changes that span the cell, which can lie lower. A neutral form counts only if it keeps its electrons, though one that gives them to the conduction band may lie lower. The methods share their cells, so they can agree on a difference that is only the cells' scatter, and the margin is only about one standard error of a difference. D is the diffusivity of one defect of charge +2 on a cell's network of hops, and the barrier is that of the lowest way across it. D is the vacancy's, as the net flow of O that it carries, and not a tracer's. D at the edge is for the Fermi level at the conduction edge, if the ionised vacancy freely becomes the cell's lowest neutral one, which is assumed not to move. That one's hops would raise it, and a lower neutral form would lower it. It leaves out the charge +1, and the change in vibrations between those two. We found no measured barrier or rate that is known to be this defect's, so these values are unchecked. Models of films' anneals and transistors' drift that were built on like calculations have missed their tests against measurements."], "members": [{"member": "In:Ga:Zn = 1:3:2, cooled at 10 K/ps", "note": "8 cells have it, and the standard error is about 0.07.", "r²SCAN": 1.52, "HSE06": 1.6, "DD-PBE0": 1.65, "HISS": 1.77, "HSE06, relaxed": 1.61}, {"member": "In:Ga:Zn = 1:3:6, cooled at 10 K/ps", "note": "8 cells have it, and the standard error is about 0.12.", "r²SCAN": 1.48, "HSE06": 1.53, "DD-PBE0": 1.58, "HISS": 1.76, "HSE06, relaxed": 1.53}], "agreement": {"margin": 0.17, "all methods": {"on_each_member's_sign": {"agree": 2, "disagree": 0}, "on_each_pair's_order": {"agree": 0, "disagree": 0, "too_close_to_tell": 1}}, "HSE06 against r²SCAN": {"on_each_member's_sign": {"agree": 2, "disagree": 0}, "on_each_pair's_order": {"agree": 0, "disagree": 0, "too_close_to_tell": 1}, "mean_difference": 0.065, "mean_absolute_difference_as_percent_of_the_mean_size": 4.3, "mean_absolute_difference_in_changes_between_members_as_percent_of_their_mean_size": null}, "DD-PBE0 against r²SCAN": {"on_each_member's_sign": {"agree": 2, "disagree": 0}, "on_each_pair's_order": {"agree": 0, "disagree": 0, "too_close_to_tell": 1}, "mean_difference": 0.115, "mean_absolute_difference_as_percent_of_the_mean_size": 7.7, "mean_absolute_difference_in_changes_between_members_as_percent_of_their_mean_size": null}, "HISS against r²SCAN": {"on_each_member's_sign": {"agree": 2, "disagree": 0}, "on_each_pair's_order": {"agree": 0, "disagree": 0, "too_close_to_tell": 1}, "mean_difference": 0.265, "mean_absolute_difference_as_percent_of_the_mean_size": 17.7, "mean_absolute_difference_in_changes_between_members_as_percent_of_their_mean_size": null}, "HSE06, relaxed against r²SCAN": {"on_each_member's_sign": {"agree": 2, "disagree": 0}, "on_each_pair's_order": {"agree": 0, "disagree": 0, "too_close_to_tell": 1}, "mean_difference": 0.07, "mean_absolute_difference_as_percent_of_the_mean_size": 4.7, "mean_absolute_difference_in_changes_between_members_as_percent_of_their_mean_size": null}}}, {"quantity": "the mean over cells of the formation energy at charge +2 at the top of the lowest way of hops across a cell, with the Fermi level at the conduction edge, in eV", "methods_and_checks": ["Plane-wave PAW DFT, in periodic amorphous cells of about 72 metal atoms that a learned potential quenched and r²SCAN relaxed. r²SCAN found the structures, and the hybrids are single points there. DD-PBE0 has 1/ε∞ of exact exchange, and HISS is a double range-separated hybrid. \"HSE06, relaxed\" is no single point, but has each structure converged again in HSE06. The hybrids ran only at each cell's weightiest sites and saddles, of which there are mostly 10 to 25. The ionised vacancy's lowest site is the lowest of a search with a short anneal, net of any lasting gain that was found in the glass, and without changes that span the cell, which can lie lower. A neutral form counts only if it keeps its electrons, though one that gives them to the conduction band may lie lower. The methods share their cells, so they can agree on a difference that is only the cells' scatter, and the margin is only about one standard error of a difference. A formation energy has the Fermi level at the same method's conduction edge, with the atoms at rest, counts O from ½O₂ and H from ½H₂, and has Kumagai and Oba's correction for a charge's images, as the mean over the cell's converged structures at that charge. The level is the Fermi level at which the lowest forms that were found at the two charges tie, wherever they lie in the cell. It's counted from that edge, so one in the gap is negative. We found no measured barrier or rate that is known to be this defect's, so these values are unchecked. Models of films' anneals and transistors' drift that were built on like calculations have missed their tests against measurements."], "members": [{"member": "In:Ga:Zn = 1:3:2, cooled at 10 K/ps", "note": "8 cells have it, and the standard error is about 0.06.", "r²SCAN": 4.06, "HSE06": 4.39, "DD-PBE0": 5.43, "HISS": 5.48, "HSE06, relaxed": 4.45}, {"member": "In:Ga:Zn = 1:3:6, cooled at 10 K/ps", "note": "8 cells have it, and the standard error is about 0.14.", "r²SCAN": 3.85, "HSE06": 4.17, "DD-PBE0": 5.15, "HISS": 5.25, "HSE06, relaxed": 4.22}], "agreement": {"margin": 0.2, "all methods": {"on_each_member's_sign": {"agree": 2, "disagree": 0}, "on_each_pair's_order": {"agree": 1, "disagree": 0}}, "HSE06 against r²SCAN": {"on_each_member's_sign": {"agree": 2, "disagree": 0}, "on_each_pair's_order": {"agree": 1, "disagree": 0}, "mean_difference": 0.325, "mean_absolute_difference_as_percent_of_the_mean_size": 8.2, "mean_absolute_difference_in_changes_between_members_as_percent_of_their_mean_size": 4.8}, "DD-PBE0 against r²SCAN": {"on_each_member's_sign": {"agree": 2, "disagree": 0}, "on_each_pair's_order": {"agree": 1, "disagree": 0}, "mean_difference": 1.34, "mean_absolute_difference_as_percent_of_the_mean_size": 33.8, "mean_absolute_difference_in_changes_between_members_as_percent_of_their_mean_size": 33.3}, "HISS against r²SCAN": {"on_each_member's_sign": {"agree": 2, "disagree": 0}, "on_each_pair's_order": {"agree": 1, "disagree": 0}, "mean_difference": 1.41, "mean_absolute_difference_as_percent_of_the_mean_size": 35.7, "mean_absolute_difference_in_changes_between_members_as_percent_of_their_mean_size": 9.5}, "HSE06, relaxed against r²SCAN": {"on_each_member's_sign": {"agree": 2, "disagree": 0}, "on_each_pair's_order": {"agree": 1, "disagree": 0}, "mean_difference": 0.38, "mean_absolute_difference_as_percent_of_the_mean_size": 9.6, "mean_absolute_difference_in_changes_between_members_as_percent_of_their_mean_size": 9.5}}}, {"quantity": "the mean over cells of log10 of D, in cm²/s, at 300 °C", "methods_and_checks": ["Plane-wave PAW DFT, in periodic amorphous cells of about 72 metal atoms that a learned potential quenched and r²SCAN relaxed. r²SCAN found the structures, and the hybrids are single points there. DD-PBE0 has 1/ε∞ of exact exchange, and HISS is a double range-separated hybrid. \"HSE06, relaxed\" is no single point, but has each structure converged again in HSE06. The hybrids ran only at each cell's weightiest sites and saddles, of which there are mostly 10 to 25. The ionised vacancy's lowest site is the lowest of a search with a short anneal, net of any lasting gain that was found in the glass, and without changes that span the cell, which can lie lower. A neutral form counts only if it keeps its electrons, though one that gives them to the conduction band may lie lower. The methods share their cells, so they can agree on a difference that is only the cells' scatter, and the margin is only about one standard error of a difference. D is the diffusivity of one defect of charge +2 on a cell's network of hops, and the barrier is that of the lowest way across it. D is the vacancy's, as the net flow of O that it carries, and not a tracer's. D at the edge is for the Fermi level at the conduction edge, if the ionised vacancy freely becomes the cell's lowest neutral one, which is assumed not to move. That one's hops would raise it, and a lower neutral form would lower it. It leaves out the charge +1, and the change in vibrations between those two. We found no measured barrier or rate that is known to be this defect's, so these values are unchecked. Models of films' anneals and transistors' drift that were built on like calculations have missed their tests against measurements."], "members": [{"member": "In:Ga:Zn = 1:3:2, cooled at 10 K/ps", "note": "8 cells have it, and the standard error is about 0.7.", "r²SCAN": -14.7, "HSE06": -15.2, "DD-PBE0": -15.5, "HISS": -16.6, "HSE06, relaxed": -15.1}, {"member": "In:Ga:Zn = 1:3:6, cooled at 10 K/ps", "note": "8 cells have it, and the standard error is about 1.0.", "r²SCAN": -14.3, "HSE06": -14.7, "DD-PBE0": -14.9, "HISS": -16.2, "HSE06, relaxed": -14.6}], "agreement": {"margin": 1.36, "all methods": {"on_each_member's_sign": {"agree": 2, "disagree": 0}, "on_each_pair's_order": {"agree": 0, "disagree": 0, "too_close_to_tell": 1}}, "HSE06 against r²SCAN": {"on_each_member's_sign": {"agree": 2, "disagree": 0}, "on_each_pair's_order": {"agree": 0, "disagree": 0, "too_close_to_tell": 1}, "mean_difference": -0.45, "mean_absolute_difference_as_percent_of_the_mean_size": 3.1, "mean_absolute_difference_in_changes_between_members_as_percent_of_their_mean_size": null}, "DD-PBE0 against r²SCAN": {"on_each_member's_sign": {"agree": 2, "disagree": 0}, "on_each_pair's_order": {"agree": 0, "disagree": 0, "too_close_to_tell": 1}, "mean_difference": -0.7, "mean_absolute_difference_as_percent_of_the_mean_size": 4.8, "mean_absolute_difference_in_changes_between_members_as_percent_of_their_mean_size": null}, "HISS against r²SCAN": {"on_each_member's_sign": {"agree": 2, "disagree": 0}, "on_each_pair's_order": {"agree": 0, "disagree": 0, "too_close_to_tell": 1}, "mean_difference": -1.9, "mean_absolute_difference_as_percent_of_the_mean_size": 13.1, "mean_absolute_difference_in_changes_between_members_as_percent_of_their_mean_size": null}, "HSE06, relaxed against r²SCAN": {"on_each_member's_sign": {"agree": 2, "disagree": 0}, "on_each_pair's_order": {"agree": 0, "disagree": 0, "too_close_to_tell": 1}, "mean_difference": -0.35, "mean_absolute_difference_as_percent_of_the_mean_size": 2.4, "mean_absolute_difference_in_changes_between_members_as_percent_of_their_mean_size": null}}}, {"quantity": "the mean over cells of log10 of D at the edge, in cm²/s, at 300 °C", "methods_and_checks": ["Plane-wave PAW DFT, in periodic amorphous cells of about 72 metal atoms that a learned potential quenched and r²SCAN relaxed. r²SCAN found the structures, and the hybrids are single points there. DD-PBE0 has 1/ε∞ of exact exchange, and HISS is a double range-separated hybrid. \"HSE06, relaxed\" is no single point, but has each structure converged again in HSE06. The hybrids ran only at each cell's weightiest sites and saddles, of which there are mostly 10 to 25. The ionised vacancy's lowest site is the lowest of a search with a short anneal, net of any lasting gain that was found in the glass, and without changes that span the cell, which can lie lower. A neutral form counts only if it keeps its electrons, though one that gives them to the conduction band may lie lower. The methods share their cells, so they can agree on a difference that is only the cells' scatter, and the margin is only about one standard error of a difference. D is the diffusivity of one defect of charge +2 on a cell's network of hops, and the barrier is that of the lowest way across it. D is the vacancy's, as the net flow of O that it carries, and not a tracer's. D at the edge is for the Fermi level at the conduction edge, if the ionised vacancy freely becomes the cell's lowest neutral one, which is assumed not to move. That one's hops would raise it, and a lower neutral form would lower it. It leaves out the charge +1, and the change in vibrations between those two. We found no measured barrier or rate that is known to be this defect's, so these values are unchecked. Models of films' anneals and transistors' drift that were built on like calculations have missed their tests against measurements."], "members": [{"member": "In:Ga:Zn = 1:3:2, cooled at 10 K/ps", "note": "8 cells have it, and the standard error is about 0.8.", "r²SCAN": -15.2}, {"member": "In:Ga:Zn = 1:3:6, cooled at 10 K/ps", "note": "8 cells have it, and the standard error is about 1.2.", "r²SCAN": -14.3}]}]}